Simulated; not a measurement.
{"formula": "AcRuPN", "space_group": "P4/nmm", "property": "orbital make-up of the electronic states", "method": {"name": "r²SCAN, with Löwdin's projections of the states", "program": "our DFT code", "known_error": "In our tests on 61 crystals, our DFT code and VASP agreed within 0.05 eV on a centre and 1 point on a share nine times in ten, but another choice of orbitals often changes a share by 10 to 60% of itself, and typically moves a centre by 0.1 eV, or by 0.3 for an early metal's d and 0.7 for a metal's p."}, "notes": ["Our DFT code projects the states on free atoms' orbitals, made orthogonal by Löwdin's method, and our own script averages over energy, so counts and shares are approximate.", "A shell's centre is the mean energy of the middle 80% of its filled states, over all its element's atoms, and its marks are the means around their 10% and 90% points. Its count includes its share of the bonds, so a formally empty shell has one too.", "What a shell has below the lowest energy that is counted, as in the 2s bands of N, O and F, is left out, so its count can be short.", "Energies are from the Fermi level, and states are counted down to −12 eV. A shell may have gaps between its marks, so its centre is a mean and needn't be a level. Weight in a distant band can pull a mark far out, and the centre too.", "Densities of states are of both spins, and are converged to about 5%, except beside narrow peaks and in dips. Those at the Fermi level are averaged over about 0.1 eV, so beside a steep edge they take in its tail.", "The rest of the states lies in shells that aren't named, such as most elements' outer s, or in no orbital, as between the atoms. Most metals' empty p shells aren't projected on, so their neighbours' counts and shares take in part of that weight.", "The d shell of Ac is wide enough to take in part of the neighbours' states, so its weight in the filled states and at the Fermi level can be too high.", "The f shell of Ac is empty in the free atom, so its count is mixed in from other states, and its weight in the filled states and at the Fermi level depends much on the projection.", "The values leave out spin–orbit coupling."], "values": {"filled_shells": {"Ac 6d": {"electrons_per_atom": 1.7, "centre_eV": -3.6, "lower_mark_eV": -7.6, "upper_mark_eV": -0.5}, "Ac 5f": {"electrons_per_atom": 0.4, "centre_eV": -3.87, "lower_mark_eV": -9.1, "upper_mark_eV": -1.0}, "Ru 4d": {"electrons_per_atom": 7.4, "centre_eV": -3.09, "lower_mark_eV": -6.4, "upper_mark_eV": -1.1}, "P 3p": {"electrons_per_atom": 2.8, "centre_eV": -5.64, "lower_mark_eV": -7.9, "upper_mark_eV": -2.5}, "N 2p": {"electrons_per_atom": 3.9, "centre_eV": -4.17, "lower_mark_eV": -6.3, "upper_mark_eV": -2.3}}, "states_at_the_fermi_level_per_eV_per_atom": 0.26, "mean_states_per_eV_per_atom_in_ranges_from_the_fermi_level": {"−1.5 to 0 eV": 0.31, "−0.3 to 0 eV": 0.32, "0 to 0.3 eV": 0.27, "0 to 1.5 eV": 0.33}, "shares_at_the_fermi_level_percent": {"Ru 4d": 35, "Ac 6d": 31, "N 2p": 9, "P 3p": 7, "Ac 5f": 6, "the rest": 11}, "states_at_the_fermi_level_per_eV_per_atom_of_its_element": {"Ac 6d": 0.33, "Ac 5f": 0.063, "Ru 4d": 0.37, "P 3p": 0.076, "N 2p": 0.098}}, "structure": {"origin_choice": 2, "cell": {"a": 4.048, "c": 8.212}, "sites": [["Ac", "2c", 0.25, 0.25, 0.3296], ["Ru", "2a", 0.75, 0.25, 0], ["P", "2c", 0.25, 0.25, 0.8576], ["N", "2c", 0.25, 0.25, 0.6483]], "relaxed_in": "r²SCAN", "starting_structure": "a calculated one from the Alexandria database"}, "ground_state": {"method": "r²SCAN", "program": "our DFT code", "energy_above_hull_meV_per_atom": 0, "magnetic_order": "none"}, "notes_on_the_results": {"notes": ["Within 1.5 eV of the Fermi level the density of states, per eV and atom and averaged over about 0.1 eV, is highest (0.51) at the upper end of that range. Within 1.5 eV of the Fermi level it is lowest (0.19) at −0.75 eV."]}, "run_times": {"this_property": ["Our DFT code, r²SCAN single point with density of states (8 atoms, 405 k-points, 2,048-point k-mesh for the density of states): 16 s on 16 vCPUs (Intel Xeon)."]}}